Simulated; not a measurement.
{"formula": "GaSe", "space_group": "C2/m", "property": "effective masses", "method": {"name": "r²SCAN+rVV10 without spin–orbit coupling or phonons, as the bare bands' conductivity masses, averaged over each edge's carriers at 300 K", "program": "The DFT code and BoltzTraP2 26.3.1", "known_error": "In our tests against HSE06 with spin–orbit coupling, r²SCAN's mean masses were 8% off for the electrons of 12 semiconductors and 13% off for the holes of nine, which were mostly too light."}, "notes": ["The layers lie in the ab plane.", "A carrier's mass is the harmonic mean over directions.", "The distance to the next band is the least at one k-point, among the states within 0.1 eV of the edge.", "Coordinates of k are in the reciprocal axes of the conventional cell."], "caution": "The crystal's structure or ground state is in some doubt; see the notes after the results.", "values": {"electron_mass_mₑ": 0.31, "electron_masses_by_direction_mₑ": {"along b": 0.22, "at 4° from the normal to the ab plane": 0.35, "at 4° from a": 0.43}, "electron_mass_within_layers_mₑ": 0.29, "electron_density_of_states_mass_mₑ": 0.31, "effective_density_of_conduction_states_at_300_K_per_cm3": 4.3e+18, "conduction_bottom_at": "zone-boundary point k = (0, 0, 0.5)", "distance_to_the_next_conduction_band_eV": 0.52, "hole_mass_mₑ": 0.33, "hole_masses_by_direction_mₑ": {"at 2° from [10−1]": 0.14, "along b": 0.93, "at 22° from the normal to the ab plane": 1.8}, "hole_mass_within_layers_mₑ": 0.27, "hole_density_of_states_mass_mₑ": 0.6, "effective_density_of_valence_states_at_300_K_per_cm3": 1.2e+19, "valence_top_at": "zone-boundary point k = (1, 0, 0)", "distance_to_the_next_valence_band_eV": 1.07}, "measured": ["Measured on GaSe (phase not stated): electron mass 1.6 m_e (along c).", "Measured on GaSe (phase not stated): electron mass 0.17 m_e (in the basal plane, direct-gap conduction band minimum).", "Measured on GaSe (phase not stated): electron mass 0.5 m_e (in the basal plane, indirect-gap conduction band minimum).", "Measured on GaSe (phase not stated): electron mass 0.5 m_e (in the basal plane).", "Measured on GaSe (phase not stated): hole mass 0.5 m_e (density-of-states, approximate value, p-type, Hall constant).", "Measured on GaSe (epsilon (AB stacking), P-6m2): hole mass 1.1 m_e (in the basal plane, 85 K, ARPES).", "Measured on GaSe (phase not stated): hole mass 0.8 m_e (in the basal plane)."], "structure": {"cell": {"a": 10.127, "b": 3.778, "c": 5.438, "beta": 106.09}, "sites": [["Ga", "4i", 0.1099, 0, 0.4491], ["Se", "4i", 0.3323, 0, 0.7948]], "relaxed_in": "r²SCAN+rVV10", "starting_structure": "a calculated one from the Alexandria database"}, "ground_state": {"method": "r²SCAN+rVV10", "program": "dft", "energy_above_hull_meV_per_atom": 78, "magnetic_order": "none"}, "notes_on_the_results": {"notes": ["The remaining notes are on the crystal's structure and ground state.", "The crystal lies 78 meV per atom above another structure of this formula, a measured one (COD 2105478) in space group P-6m2.", "At its size, the gap in r²SCAN+rVV10 is typically 20 to 40% too narrow, by our tests, and can be under half the real one."]}, "run_times": {"this_property": ["r²SCAN+rVV10 single point with band energies, 5 runs (4 atoms, 100 k-points): from 9 s (bands at 261 k-points) to 20 s (bands at 302 k-points) on 4 vCPUs (AMD EPYC), summing to 72 s.", "BoltzTraP2, band interpolation and Boltzmann transport (4 atoms, 2 bands, 687 irreducible k-points): 11 s on 4 vCPUs (Intel Xeon).", "Together these used 5.5 vCPU-minutes."]}}